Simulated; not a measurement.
{"formula": "PbAlF5", "space_group": "I4/m", "property": "spin–orbit splittings at the band edges", "method": {"name": "r²SCAN with spin–orbit coupling", "program": "dft", "known_error": "In our tests on 11 semiconductors with no atom heavier than tellurium, r²SCAN's split-off energies were typically 5% under the measured ones (in Carrier and Wei, arXiv:cond-mat/0403409), while its gaps are usually too narrow, and its spin splittings have had only one test against measurement (Sakano et al., arXiv:1205.3005)."}, "notes": ["The bands, and so the gap, were made self-consistent with spin–orbit coupling, with no atom moved.", "The crystal has an inversion, which with time reversal keeps every level twofold, so no band's spins are split.", "Coordinates of k are in the reciprocal axes of the conventional cell.", "The remaining notes are on the crystal's structure and ground state.", "Without spin–orbit coupling, the gap in r²SCAN of a halide of Tl or Pb is typically about 10% too narrow.", "With spin–orbit coupling a gap in r²SCAN is usually too narrow, so it needn't be nearer the real one than the gap without."], "caution": "The crystal's structure or ground state is in some doubt; see the notes after the results.", "values": {"r²SCAN_gap_without_the_coupling_eV": 5.86, "r²SCAN_gap_with_the_coupling_eV": 5.33, "valence_top_at": "near k = (0.46, 0.29, 0.42)", "conduction_bottom_at": "Γ", "valence_spin_splitting_meV": 0, "valence_spin_splitting_coefficient_α_eV_Å": 0, "conduction_spin_splitting_meV": 0, "conduction_spin_splitting_coefficient_α_eV_Å": 0}, "structure": {"cell": {"a": 14.258, "c": 7.193}, "sites": [["Pb", "8h", 0.0514, 0.2239, 0], ["Pb", "8h", 0.2602, 0.4255, 0], ["Al", "4c", 0, 0.5, 0], ["Al", "4e", 0, 0, 0.252], ["Al", "8h", 0.1807, 0.6633, 0], ["F", "2a", 0, 0, 0], ["F", "2b", 0, 0, 0.5], ["F", "4d", 0, 0.5, 0.25], ["F", "8h", 0.0631, 0.3894, 0], ["F", "8h", 0.1134, 0.5528, 0], ["F", "8h", 0.2331, 0.2533, 0], ["F", "16i", 0.0468, 0.8836, 0.2463], ["F", "16i", 0.1004, 0.7084, 0.1717], ["F", "16i", 0.107, 0.2468, 0.3273]], "relaxed_in": "r²SCAN", "starting_structure": "a calculated one from the Materials Cloud three-dimensional crystals database, as copied in the data set Massive Atomic Diversity"}, "ground_state": {"method": "r²SCAN", "program": "dft", "energy_above_hull_meV_per_atom": 5, "magnetic_order": "none"}, "notes_on_the_results": {"notes": ["Without the coupling, neither edge is a threefold level that lies clear of the other bands, so no split-off energy is given.", "The remaining notes are on the crystal's structure and ground state.", "The ground state's band edges weren't searched for again with spin–orbit coupling, so its gap with that may be too wide."]}, "run_times": {"this_property": ["r²SCAN+SOC single point with band energies (56 atoms, 24 k-points, with a search for the band edges over many further k-points): 69 s on 16 vCPUs (AMD EPYC)."]}}